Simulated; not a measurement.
{"material": "amorphous Si₈₅N₁₅ at 2.255 g/cm³", "nominal_atomic_percent": {"N": 15.0, "Si": 85.0}, "how_its_cells_were_made": "Learned potentials (NEPs) cooled 6 melts of about 100 atoms (starting temperature 2600 to 3200 K) at 4.5 to 85 K/ps, at the stated density. Of several coolings of each, the amorphous one of lowest energy was annealed by the learned potential PET-MAD. The amorphous ones were 6 from NEP89. VASP, in r²SCAN+rVV10 without spin, then relaxed each glass's atoms at 0 K. Springs hindered gas molecules from forming while it was hot. The density is an input. So fast a quench leaves far more dangling bonds than a real film has, and the composition may really crystallise or unmix.", "cell": "Number 4 of 6. One cell's values scatter about the glass's.", "atoms_in_the_cell": {"N": 14, "Si": 83}, "structure": {"method": "A learned potential's quench, last relaxed in r²SCAN+rVV10 by our DFT code.", "cubic_cell_side_angstrom": 12.3, "positions_angstrom": {"N": [[11.49, 11.47, 1.54], [6.74, 9.11, 10.7], [11.95, 1.68, 9.53], [9.06, 0.47, 1.05], [5.72, 9.55, 0.89], [3.56, 8.88, 1.81], [6.82, 11.82, 11.78], [1.6, 0.75, 2.56], [4.8, 7.38, 11.79], [0.5, 0.99, 12.28], [10.52, 2.34, 11.94], [9.87, 3.66, 9.45], [10.6, 11.93, 11.07], [11.22, 1.75, 2.39]], "Si": [[5.5, 5.98, 2.23], [8.15, 7.62, 3.86], [11.49, 1.16, 11.14], [4.7, 3.46, 8.85], [7.43, 3.02, 11.92], [1.87, 1.0, 4.2], [12.04, 6.26, 10.7], [8.82, 4.97, 6.21], [9.78, 7.07, 5.45], [8.93, 9.54, 0.76], [1.93, 3.06, 5.7], [6.37, 2.77, 7.17], [4.95, 5.71, 4.53], [1.35, 1.16, 9.16], [5.3, 11.65, 3.35], [10.84, 2.58, 8.45], [8.13, 10.2, 6.51], [12.3, 0.23, 5.36], [7.97, 7.81, 10.65], [10.76, 1.7, 4.1], [2.16, 8.22, 2.55], [9.61, 3.59, 11.19], [0.17, 0.65, 1.71], [10.1, 11.02, 9.63], [10.4, 9.26, 6.34], [7.57, 11.24, 4.35], [5.7, 1.32, 2.12], [2.12, 5.76, 2.33], [10.68, 6.74, 8.81], [11.93, 10.25, 4.79], [4.35, 10.43, 1.51], [5.35, 2.51, 10.98], [3.53, 11.44, 11.71], [4.41, 10.18, 7.9], [2.11, 1.0, 11.63], [4.8, 1.01, 6.91], [8.84, 9.75, 3.04], [1.06, 6.75, 5.44], [8.23, 3.68, 1.79], [5.48, 0.13, 10.78], [11.47, 5.98, 4.19], [5.85, 11.93, 8.52], [4.79, 5.74, 11.27], [0.96, 11.77, 7.42], [7.45, 0.8, 0.5], [8.95, 7.2, 0.38], [9.05, 5.03, 8.64], [6.11, 7.63, 5.06], [10.13, 11.5, 0.43], [0.21, 6.0, 7.47], [3.82, 12.25, 5.04], [2.61, 5.16, 4.64], [11.19, 10.11, 2.62], [8.66, 1.65, 7.16], [3.94, 2.35, 0.57], [6.93, 10.11, 12.11], [1.62, 6.41, 9.24], [12.01, 6.05, 1.92], [7.08, 2.65, 3.57], [10.06, 8.7, 10.09], [6.67, 4.22, 5.33], [8.25, 11.83, 8.19], [10.59, 5.49, 0.05], [4.91, 8.01, 1.1], [7.1, 5.8, 9.84], [8.53, 1.12, 4.73], [9.92, 2.02, 1.27], [3.91, 4.71, 0.98], [3.32, 9.81, 9.98], [12.18, 3.74, 6.83], [1.2, 8.79, 9.6], [2.77, 10.59, 6.28], [0.01, 8.37, 1.49], [11.83, 10.09, 8.19], [6.17, 8.82, 7.01], [10.67, 3.92, 5.08], [1.65, 8.97, 4.85], [3.86, 5.64, 9.12], [2.98, 2.29, 7.75], [12.05, 8.47, 11.43], [5.16, 8.41, 10.42], [5.62, 7.06, 8.56], [7.86, 6.02, 2.09]]}}, "density": {"method": "It's an input.", "g_per_cm3": 2.25}, "pressure": {"method": "The static pressure at that density, in r²SCAN+rVV10 by our DFT code.", "known_error": "It was within 1.5 GPa of VASP's in 19 films. It depends on the quench, and isn't a prediction of a deposited film's stress.", "gpa": -3.0}, "thermal_conductivity": {"method": "Calculated by the harmonic theory of Allen and Feldman, in r²SCAN+rVV10 without spin, by our plane-wave PAW DFT code. That relaxed the cell's atoms again at its volume, to 0.003 eV/Å, and found its force constants by perturbation theory, at 500 eV and the k-point (¼, ¼, ¼). They were interpolated to 4×4×4 wavevectors. The long-ranged forces of the Born charges are left out in this cell, where the filled and empty levels at that k-point, which may be a defect's, lie within 0.5 eV, and the levels there are smeared by 0.05 eV. A mode's diffusivity sums its couplings to the others by the heat flux, and we gave that sum's delta function a Gaussian's standard deviation of 1.2 meV, which is four spacings of the lower half of the modes. The modes have Bose–Einstein statistics, and the structure is frozen at every temperature. Anharmonicity, the long free paths of sound waves, any electrons' heat and a film's interfaces are left out.", "known_error": "It failed its check, and can read far too low. For 17 films of silicon nitride, silicon and carbon at room temperature, it gave a median 0.7 of the measured value, and 0.4 to 1.0 for eight in ten. It told them apart no better than one constant does. Hydrogenated silicon came out at a third of the measured value, and a bulk diamond-like carbon at under a tenth. Three carbon films read 0.8 to 1.5 at room temperature, and 0.4 to 0.9 at 100 K.", "cautions": ["Some of these results are doubtful; see the notes after them."], "at_300_k_w_per_m_k": 0.737, "along_x_y_and_z_at_300_k_w_per_m_k": [0.766, 0.699, 0.745], "by_temperature_w_per_m_k": {"100 K": 0.429, "150 K": 0.574, "200 K": 0.657, "250 K": 0.706, "300 K": 0.737, "400 K": 0.77, "500 K": 0.787, "600 K": 0.797}, "notes_on_the_results": {"cautions": ["In this cell, halving or doubling the Gaussian changes the value at 300 K by 11%.", "In this cell, halving or doubling the Gaussian changes the value at 100 K by 18%."]}}, "run_times": ["r²SCAN+rVV10 relaxation, perturbation theory and Allen–Feldman sums in our DFT code (97 atoms): 645 s on 16 vCPUs (AMD EPYC)."]}